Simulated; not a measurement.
{"formula": "SrMg2Si2", "space_group": "I4/mmm", "property": "electric field gradients and quadrupole couplings", "method": {"name": "r²SCAN", "program": "dft", "known_error": "In our tests on 74 crystals, 83 quadrupole couplings of various elements lay typically 10% from the measured ones, and within 25% four times in five, though small ones can be far off."}, "notes": ["The gradients are for atoms at rest. Vzz is the tensor's principal value of largest size. A coupling is the size of eQVzz/h, for the isotope's tabulated quadrupole moment Q (Stone, IAEA, INDC(NDS)-0833, 2021)."], "caution": "Some of these results are doubtful; see the notes after them.", "values": {"sites": {"Sr": {"Vzz_1e21_V_per_m2": 2.44, "asymmetry": 0.0, "isotope": "87Sr", "quadrupole_coupling_size_MHz": 18.0, "highest_NQR_line_MHz": 3.0}, "Mg": {"Vzz_1e21_V_per_m2": -0.35, "asymmetry": 0.0, "Vzz_axis": "along c", "isotope": "25Mg", "quadrupole_coupling_size_MHz": 1.7, "highest_NQR_line_MHz": 0.509}, "Si": {"Vzz_1e21_V_per_m2": 3.21, "asymmetry": 0.0}}}, "structure": {"cell": {"a": 4.496, "c": 11.154}, "sites": [["Sr", "2a", 0, 0, 0], ["Mg", "4d", 0, 0.5, 0.25], ["Si", "4e", 0, 0, 0.3905]], "relaxed_in": "r²SCAN", "starting_structure": "a calculated one from the Open Quantum Materials Database"}, "ground_state": {"method": "r²SCAN", "program": "dft", "energy_above_hull_meV_per_atom": 0, "magnetic_order": "none"}, "notes_on_the_results": {"notes": ["At Sr and Si, a coarser mesh of k-points may change the gradient by up to a quarter, or by 0.04 × 10²¹ V/m² where it is small."]}, "run_times": {"this_property": ["r²SCAN single point with electric field gradients (5 atoms, 3,888 k-points): 8 s on 16 vCPUs (AMD EPYC).", "r²SCAN single point with electric field gradients (5 atoms, 1,600 k-points): 10 s on 4 vCPUs (AMD EPYC).", "Together these used 2.8 vCPU-minutes."]}}